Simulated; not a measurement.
{"material": "P-3m1 Ta₂C(10-10) on I4/mcm Co₂B(101)", "family": "joints between two conductors", "design": {"substrate": "Co2B", "film": "Ta2C", "fit": 1}, "method": "One abrupt interface between two stoichiometric slabs in vacuum, at 0 K, with the film strained to the substrate. Indices are on the axes of each space group's standard setting. Each crystal was relaxed beforehand in r²SCAN+rVV10 in VASP. The learned potential PET-MAD ranked its faces and endings, and with D3 chose the arrangement, and but for magnetic metals and some other magnets set the film's thinning and inner displacements and each slab's far face, which DFT holds as they are. r²SCAN+rVV10 in our DFT code (PAW, 480 eV, dipole correction) relaxed up to 6 Å on each side of the interface, and the same atoms of each slab alone, for up to three pairs of endings. The values are those of the pair with the highest work of separation less the cost of its two cuts, which is the potential's less what the bare slabs gain in DFT.", "check_against_measurements": {"summary": "The works were compared with published values for 30 pairs. The 6 pairs of solid elements, whose values rest on estimated surface energies, were 0.27 J/m² off (root mean square), but the 24 of a metal on a carbide, nitride or boride, mostly measured as liquid drops and then raised by 28% (the median by which the solid metals' calculated surface energies exceed their liquids' measured surface tensions), were 1.3 J/m² too high on average, and their differences hardly beat predicting none (1.15 against 1.26 J/m²). The work functions of 41 faces, nearly all of elements, were 0.31 eV off, and 0.11 eV too low on average. Works between other compounds, and the distance, are unchecked. About a fifth of the library was added after this comparison: most of its magnets, ordered alloys and semimetals, every crystal of over 24 atoms, and those with Pr, Nd or a noble gas.", "properties": {"work of separation": {"bar": "missed, with an error in a change of 1.18 J/m², against a bar of 0.45 and 1.44 for predicting no change", "least_change_taken_as_resolved": "1.45 J/m²"}, "contact potential": {"bar": "missed, with an error in a change of 0.41 eV, against a bar of 0.30 and 0.82 for predicting no change", "least_change_taken_as_resolved": "0.45 eV"}}}, "warnings": ["Nothing tests how far the two crystals would react in time, or whether this interface could be grown. Other faces, endings or oxygen contents can give very different values."], "substrate": {"formula": "Co2B", "space_group": "I4/mcm", "lattice_lengths_A": [4.914, 4.914, 4.244], "face": "(101)", "cells_in_the_ending": 1, "outer_planes_before_relaxing": "CoB, Co at 0.5 Å, CoB at 1.7 Å, Co at 2.1 Å", "on_the_relaxed_bare_face": "each element's outermost atom lies at a depth of 0.0 Å for Co and 0.3 Å for B", "bare_work_function_eV": 4.51}, "film": {"formula": "Ta2C", "space_group": "P-3m1", "lattice_lengths_A": [3.103, 3.103, 4.935], "face": "(10-10)", "cells_in_the_ending": 1, "outer_planes_before_relaxing": "Ta, Ta at 0.9 Å, C at 1.8 Å, Ta at 2.7 Å", "on_the_relaxed_bare_face": "each element's outermost atom lies at a depth of 0.0 Å for Ta and 1.6 Å for C", "note": "The lattice lengths are the unstrained crystal's, and the bare levels the strained film's.", "bare_work_function_eV": 4.35}, "fit": "2 cells of Ta₂C(10-10) on 2 of Co₂B(101), with [0001] along [010], in 31.9 Å² and 72 atoms; the film is strained by +4.6% and −0.4% in the plane and −1.3% along its normal", "values": {"work_of_separation_J_per_m2": 6.08, "shortest_distance_across_A": 2.24, "contact_potential_eV": -0.16}, "standard_errors": {}, "definitions": {"work_of_separation_J_per_m2": "The energy to part the interface into two relaxed slabs, with the film still strained.", "shortest_distance_across_A": "The shortest distance between an atom of the substrate and one of the film.", "contact_potential_eV": "The film's work function less the substrate's, on the bare faces that join."}, "search": ["the learned potential PET-MAD, with D3's dispersion, relaxed 48 placings of 3 pairs of endings, and has a work of separation of 5.77 J/m² for this one", "Co₂B ends, before relaxing and in one cell of its face, in CoB, Co at 0.5 Å, CoB at 1.7 Å, Co at 2.1 Å", "Ta₂C ends, before relaxing and in one cell of its face, in Ta, Ta at 0.9 Å, C at 1.8 Å, Ta at 2.7 Å", "the potential has no spin, and was given Ni in place of Co", "in the search, ferromagnetic Co₂B kept its bulk's structure throughout"], "other_endings": ["in the same DFT with Ta₂C ending in C, Ta at 0.9 Å, Ta at 1.8 Å, C at 2.7 Å, which ranks 1.07 J/m² behind: contact potential +0.87 eV and work of separation 5.02 J/m², with a bare work function of 5.38 eV for Ta₂C and C–B nearest across (its joined cell's furthest atom, of Co, moved 0.30 Å)", "in the same DFT with Ta₂C ending in Ta, C at 0.9 Å, Ta at 1.8 Å, Ta at 2.7 Å, which ranks 1.25 J/m² behind: contact potential −0.89 eV and work of separation 4.70 J/m², with a bare work function of 3.62 eV for Ta₂C and C–Co nearest across (its joined cell's furthest atom, of Ta, moved 0.25 Å)"], "bonding": "shortest distance across 2.24 Å (Ta–B, the film's atom first); contacts within 1.17 times their covalent radii and 0.7 Å of both atoms' shortest: Ta–B 12.5 per nm² at 2.24–2.53 Å, Ta–Co 37.6 per nm² at 2.44–2.97 Å", "structure": {"cell_A": [[-2.965, 3.918, 0.0], [-5.177, -3.918, 0.0], [0.0, 0.0, 38.4]], "symbols": "Co B Co Co B Co Co B Co Co B Co Co B Co Co B Co Co B Co Co B Co Co B Co Co B Co Co B Co Co B Co Co B Co Co B Co C Ta Ta C Ta Ta C Ta Ta C Ta Ta C Ta Ta C Ta Ta C Ta Ta C Ta Ta C Ta Ta C Ta Ta", "substrate_atoms": 42, "positions_from_the_learned_potential_A": [[-7.17, -0.3, 7.32], [-2.06, 1.52, 7.58], [-5.2, -1.89, 7.84], [-1.13, 0.18, 8.93], [-3.17, 0.68, 9.19], [-2.13, 2.51, 9.45], [-5.31, -1.97, 10.53], [-4.27, -0.15, 10.79], [-2.24, 0.35, 11.06], [-2.24, 2.43, 12.14], [-5.38, -0.99, 12.4], [-5.45, -3.08, 12.66], [-2.34, 0.27, 13.74], [-6.48, -1.83, 14.01], [-4.45, -1.32, 14.27], [-5.55, -3.17, 15.35], [-2.41, 1.26, 15.61], [-6.55, -0.84, 15.87], [-4.55, -1.4, 16.96], [-3.52, 0.42, 17.22], [-1.48, 0.92, 17.48], [-3.1, -0.3, 7.32], [-3.17, -2.4, 7.58], [-4.1, 2.02, 7.84], [-5.2, 0.18, 8.93], [-4.27, -3.23, 9.19], [-3.24, -1.41, 9.45], [-4.2, 1.94, 10.53], [-0.2, -0.15, 10.79], [-6.31, 0.35, 11.06], [-3.34, -1.49, 12.14], [-1.31, -0.99, 12.4], [-4.34, 0.83, 12.66], [-6.41, 0.27, 13.74], [-2.41, -1.83, 14.01], [-3.34, 2.59, 14.27], [-4.45, 0.75, 15.35], [-3.52, -2.66, 15.61], [-2.48, -0.84, 15.87], [-3.45, 2.51, 16.96], [-4.62, -3.5, 17.22], [-5.55, 0.92, 17.48], [-5.25, -2.33, 31.08], [-0.76, -0.19, 30.38], [-6.07, -1.24, 29.55], [-4.07, -1.2, 28.62], [-4.62, -3.16, 27.66], [-4.84, -0.19, 26.85], [-5.39, -2.15, 25.95], [-0.75, -0.19, 25.06], [-6.14, -1.17, 24.18], [-4.1, -1.16, 23.3], [-4.67, -3.1, 22.38], [-4.91, -0.14, 21.57], [-5.47, -2.06, 20.62], [-0.83, -0.06, 19.71], [-6.34, -0.99, 18.93], [-2.66, -0.37, 31.08], [-3.35, -2.15, 30.38], [-3.48, 0.72, 29.55], [-1.48, 0.76, 28.62], [-2.03, -1.2, 27.66], [-2.25, 1.77, 26.85], [-2.8, -0.19, 25.95], [-3.34, -2.15, 25.06], [-3.56, 0.79, 24.18], [-1.51, 0.78, 23.3], [-2.07, -1.17, 22.37], [-2.27, 1.85, 21.59], [-2.83, -0.15, 20.68], [-3.5, -2.02, 19.67], [-3.71, 1.11, 19.26]], "relaxed_positions_A": [[-7.17, -0.3, 7.32], [-2.06, 1.52, 7.58], [-5.2, -1.89, 7.84], [-1.13, 0.18, 8.93], [-3.17, 0.68, 9.19], [-2.13, 2.51, 9.45], [-5.31, -1.97, 10.53], [-4.27, -0.15, 10.79], [-2.24, 0.35, 11.06], [-2.24, 2.43, 12.14], [-5.38, -0.99, 12.4], [-5.45, -3.08, 12.66], [-2.34, 0.3, 13.73], [-6.49, -1.83, 14.08], [-4.46, -1.32, 14.26], [-5.49, -3.15, 15.44], [-2.41, 1.31, 15.58], [-6.53, -0.79, 15.96], [-4.46, -1.32, 17.1], [-3.49, 0.53, 16.89], [-1.57, 0.96, 17.43], [-3.1, -0.3, 7.32], [-3.17, -2.4, 7.58], [-4.1, 2.02, 7.84], [-5.2, 0.18, 8.93], [-4.27, -3.23, 9.19], [-3.24, -1.41, 9.45], [-4.2, 1.94, 10.53], [-0.2, -0.15, 10.79], [-6.31, 0.35, 11.06], [-3.34, -1.49, 12.14], [-1.31, -0.99, 12.4], [-4.34, 0.83, 12.66], [-6.42, 0.26, 13.75], [-2.41, -1.8, 13.98], [-3.32, 2.64, 14.27], [-4.45, 0.77, 15.23], [-3.49, -2.59, 15.56], [-2.42, -0.83, 15.83], [-3.42, 2.67, 17.12], [-4.69, -3.32, 17.76], [-5.53, 1.0, 17.36], [-5.26, -2.43, 31.06], [-0.77, -0.29, 30.36], [-6.08, -1.34, 29.53], [-4.08, -1.3, 28.6], [-4.63, -3.26, 27.65], [-4.85, -0.29, 26.84], [-5.4, -2.25, 25.93], [-0.76, -0.29, 25.05], [-6.16, -1.27, 24.17], [-4.11, -1.27, 23.28], [-4.67, -3.22, 22.36], [-4.9, -0.24, 21.55], [-5.49, -2.16, 20.62], [-0.86, -0.15, 19.67], [-6.32, -1.06, 18.91], [-2.67, -0.47, 31.06], [-3.36, -2.25, 30.36], [-3.49, 0.62, 29.53], [-1.49, 0.65, 28.6], [-2.04, -1.31, 27.65], [-2.26, 1.67, 26.84], [-2.81, -0.29, 25.93], [-3.35, -2.25, 25.05], [-3.57, 0.69, 24.17], [-1.52, 0.69, 23.29], [-2.08, -1.27, 22.35], [-2.3, 1.73, 21.55], [-2.85, -0.26, 20.64], [-3.51, -2.14, 19.66], [-3.7, 0.9, 19.09]], "largest_force_eV_per_A": 0.077}, "run_times": ["structure search with the learned potential PET-MAD and D3 (72 atoms): 140 s on 16 vCPUs (AMD EPYC).", "r²SCAN+rVV10 relaxation of a slab in our DFT code, 7 runs (30 to 72 atoms): 71 to 1,282 s each on 16 vCPUs (AMD EPYC, Intel Xeon).", "r²SCAN+rVV10 single point of a slab in our DFT code, 7 runs (30 to 72 atoms): 23 to 1,019 s each on 16 vCPUs (AMD EPYC, Intel Xeon)."]}